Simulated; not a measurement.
{"formula": "Tl2SrF8", "space_group": "C2/m", "property": "refractive index and optical absorption", "method": {"name": "r²SCAN by independent particles, moved to HSE06's gap, without excitons, local fields, phonons or spin–orbit coupling", "program": "dft", "known_error": "In our tests on 54 crystals with direct gaps over 1.2 eV, it missed the refractive index measured below the gap by 3% on average, while Abbe numbers were about a quarter too high, and absorption near the edge was often only half the measured."}, "notes": ["If p, d or f levels of Tl form a band edge, spin–orbit coupling mixes them, which can brighten a weak or forbidden transition, though not one that parity forbids, and can shrink the spread between polarisations.", "The onsets rest on HSE06's gap, which is too narrow in such halides, and leave out excitons, which lower a real edge and so take back part of that error. In our tests on five, that gap lay from 1.5 eV under the measured edge of absorption to 0.3 above it.", "The remaining notes are on the crystal's structure and ground state.", "The gap of a halide in r²SCAN is typically 25 to 35% too narrow, by our tests."], "values": {"refractive_index_at_long_wavelengths": 1.68, "electronic_permittivity": 2.82, "refractive_index_at_589_nm": 1.7, "refractive_index_at_589_nm_by_polarisation": {"at 34° from c": 1.67, "at 22° from a": 1.72, "along b": 1.72}, "birefringence_at_long_wavelengths": 0.041, "birefringence_at_589_nm": 0.043, "abbe_number": 38, "onset_of_direct_absorption_at_1_per_μm_eV": 4.43, "onset_above_band_gap_eV": 0.14, "onset_of_direct_absorption_at_10_per_μm_eV": 5.29, "direct_absorption_at_589_nm_per_μm": 0, "efficiency_of_an_ideal_solar_cell_0.5_μm_thick_by_direct_absorption_percent": 0.0}, "structure": {"cell": {"a": 6.826, "b": 10.209, "c": 4.192, "beta": 101.75}, "sites": [["Tl", "4g", 0, 0.3233, 0], ["Sr", "2c", 0, 0, 0.5], ["F", "4h", 0, 0.2469, 0.5], ["F", "4i", 0.3801, 0, 0.7007], ["F", "8j", 0.188, 0.1333, 0.0714]], "relaxed_in": "r²SCAN", "starting_structure": "a calculated one, made by putting other elements into a structure from the Materials Project or the Crystallography Open Database and relaxing it with the learned potential PET-OMat"}, "ground_state": {"method": "r²SCAN", "program": "dft", "energy_above_hull_meV_per_atom": 0, "magnetic_order": "none"}, "notes_on_the_results": {"notes": ["Every transition is moved up by 1.37 eV, which makes the least direct gap 4.35 eV, as in HSE06. The band gap in HSE06 is 4.29 eV, and without phonons nothing is absorbed between the two.", "The transition across r²SCAN's least direct gap, at Γ, is weak: its Kane energy 2|p|²/m is 0.79 eV, as a mean over polarisations. The first transition at that point whose mean Kane energy is 1 eV or more lies 0.45 eV higher.", "Some polarisation reaches 1 per μm at 4.36 eV, and at 4.81 eV all of them do, a spread of 0.45 eV. The first polarisation lies at 27° from c and the last along b, 90° apart.", "Up to 11 eV, the mean ε₂, smoothed by 0.1 eV, has peaks of 1.8 at 6.9 eV and 2.2 at 9.2 eV."]}, "run_times": {"this_property": ["HSE06 single point with band energies (11 atoms, 80 k-points, bands at 5 k-points): 13 s on 16 vCPUs (AMD EPYC).", "r²SCAN single point with independent-particle optics (11 atoms, 128 k-points, 83 bands, k·p interpolation between the k-points): 45 s on 4 vCPUs (Intel Xeon).", "r²SCAN single point with independent-particle optics (11 atoms, 128 k-points, 1 k-point for the optics, 23 empty bands): 18 s on 4 vCPUs (Intel Xeon).", "Together these used 7.7 vCPU-minutes."]}}